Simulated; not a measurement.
{"formula": "Mn3SnO8", "space_group": "P2", "property": "refractive index and optical absorption", "method": {"name": "r²SCAN+U by independent particles, moved to HSE06's gap, without excitons, local fields, phonons or spin–orbit coupling", "program": "dft", "known_error": "We have no test on magnets, and in our tests on 54 other crystals with direct gaps over 1.2 eV, it missed the refractive index measured below the gap by 3% on average."}, "notes": ["In a magnet one shift for all transitions is crude, and those within an ion's own shell, which colour many such crystals, are missing. Its magnetic order, with its orbitals, has less symmetry than the given structure, and so adds to any difference between polarisations. Domains, or warmth, would average that part out.", "The onsets share the error of HSE06's gap. In our tests on 44 magnetic insulators of 3d metals, HSE06 missed the measured gap, mostly an edge of absorption, by 0.7 eV on average, and was usually too wide.", "The remaining notes are on the crystal's structure and ground state.", "In our tests on oxides, the gap in r²SCAN with a U missed measured ones by 0.5 eV on average, and was about as often too wide as too narrow.", "r²SCAN+U can choose the wrong magnetic order, or give one to a crystal that really has none."], "structure": {"cell": {"a": 4.418, "b": 5.418, "c": 4.922, "beta": 91.23}, "sites": [["Mn", "1a", 0, 0, 0], ["Mn", "1b", 0, 0.7101, 0.5], ["Mn", "1c", 0.5, 0.5132, 0], ["Sn", "1d", 0.5, 0.1996, 0.5], ["O", "2e", 0.2144, 0.9637, 0.6804], ["O", "2e", 0.2388, 0.7527, 0.1767], ["O", "2e", 0.2601, 0.2527, 0.1504], ["O", "2e", 0.2636, 0.487, 0.6776]], "relaxed_in": "r²SCAN+U (U = 1.7 eV on Mn)", "starting_structure": "a calculated one from the Alexandria database"}, "values": {"refractive_index_at_long_wavelengths": 2.6, "electronic_permittivity": 6.78, "refractive_index_at_589_nm": 2.85, "refractive_index_at_589_nm_by_polarisation": {"at 32° from a": 2.78, "at 41° from b": 2.87, "at 50° from b": 2.88}, "birefringence_at_long_wavelengths": 0.091, "birefringence_at_589_nm": 0.1, "abbe_number": null, "onset_of_direct_absorption_at_1_per_μm_eV": 2.42, "onset_above_band_gap_eV": 0.2, "onset_of_direct_absorption_at_10_per_μm_eV": 2.98, "direct_absorption_at_589_nm_per_μm": 0, "efficiency_of_an_ideal_solar_cell_0.5_μm_thick_by_direct_absorption_percent": 12.5}, "ground_state": {"method": "r²SCAN+U", "program": "dft", "energy_above_hull_meV_per_atom": 59, "magnetic_order": "antiferromagnetic"}, "notes_on_the_results": {"notes": ["Every transition is moved up by 1.10 eV, which makes the least direct gap 2.39 eV, as in HSE06. The band gap in HSE06 is 2.22 eV, and without phonons nothing is absorbed between the two.", "The transition across r²SCAN+U's least direct gap is weak: its Kane energy 2|p|²/m is 0.04 eV, as a mean over polarisations. The first transition at that point whose mean Kane energy is 1 eV or more lies 2.23 eV higher.", "Some polarisation reaches 1 per μm at 2.39 eV, and at 2.55 eV all of them do, a spread of 0.15 eV. The first polarisation lies at 36° from a and the last at 43° from c, 75° apart.", "Up to 9 eV, the mean ε₂, smoothed by 0.1 eV, has a peak of 10 at 4.8 eV.", "The mean index rises by 0.3157 from 656 to 486 nm, for an Abbe number of 5.9, which doesn't count, since the crystal absorbs at or near those wavelengths.", "Sunlight (AM1.5G) offers 10.2 mA/cm² above the band gap of 2.22 eV, of which a film 500 nm thick on a mirror, with no reflection at its front, absorbs 7.1 by direct transitions. With only the radiative loss of a perfect absorber with that gap, a film's efficiency would be 12.5%."]}, "run_times": {"this_property": ["HSE06 single point with band energies (24 atoms, 36 k-points, bands at 7 k-points, spin-polarised): 74 s on 16 vCPUs (AMD EPYC).", "r²SCAN+U single point with independent-particle optics (24 atoms, 168 k-points, 84-point k-mesh for the optics, 195 bands, k·p interpolation between the k-points, spin-polarised): 2.4 min on 16 vCPUs (AMD EPYC).", "r²SCAN+U single point with independent-particle optics (24 atoms, 168 k-points, 1 k-point for the optics, 60 empty bands, spin-polarised): 77 s on 16 vCPUs (AMD EPYC).", "Together these used 79 vCPU-minutes."]}}